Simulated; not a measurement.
{"formula": "Nb4MnRh5", "space_group": "P4/mmm", "property": "relaxed structure and formation energy", "method": {"name": "r²SCAN", "program": "dft", "known_error": "On magnetic metals in our tests, it missed measured formation enthalpies by 0.08 eV per atom and volumes by 2% on average. Its competing phases and elements may have used any of our builds. Put on one zero, their energies agreed within 0.13 meV per atom in nine of ten, but about one magnetic run in fifty ended in another state."}, "notes": ["A learned potential took the relaxation's first steps, and DFT finished it. No distortion of lower symmetry was looked for, except any that an order of spins or orbitals brings, so the crystal may be unstable against one.", "The hull is built from a list of measured and predicted phases of these elements, in the same method. Most of those were relaxed by a learned potential and then loosely by DFT, which in a few left the potential's cell as it was.", "In our tests the cohesive energies of 22 transition metals missed by 0.4 eV per atom on average, and a compound carries its elements' errors in proportion.", "The states at the Fermi level are averaged over about 0.1 eV.", "A label such as Nb1 counts that element's sites, in the structure's order.", "The formation energy is relative to bcc Nb, antiferromagnetic δ-Mn (lower in r²SCAN than its usual form) and fcc Rh.", "Our list of phases has no other structure of this formula, so none was compared.", "A non-collinear magnetic order, of which none was calculated, may be lower.", "r²SCAN can give a metal moments that are too large, or that the real one lacks, and can choose the wrong order."], "caution": "Some of these results are doubtful; see the notes after them.", "structure": {"cell": {"a": 2.86, "c": 18.709}, "sites": [["Nb", "2g", 0, 0, 0.1927], ["Nb", "2g", 0, 0, 0.3975], ["Mn", "1a", 0, 0, 0], ["Rh", "1d", 0.5, 0.5, 0.5], ["Rh", "2h", 0.5, 0.5, 0.0917], ["Rh", "2h", 0.5, 0.5, 0.2951]], "relaxed_in": "r²SCAN", "before_relaxation": {"source": "a calculated one from the Alexandria database", "space_group": "P4/mmm", "cell": {"a": 2.886, "c": 18.764}, "sites": [["Nb", "2g", 0, 0, 0.1916], ["Nb", "2g", 0, 0, 0.3973], ["Mn", "1a", 0, 0, 0], ["Rh", "1d", 0.5, 0.5, 0.5], ["Rh", "2h", 0.5, 0.5, 0.0895], ["Rh", "2h", 0.5, 0.5, 0.2943]]}}, "values": {"formation_energy_eV_per_atom": -0.445, "energy_above_hull_meV_per_atom": 11, "cohesive_energy_eV_per_atom": 6.06, "band_gap_eV": 0.0, "states_at_fermi_level_per_eV_per_atom": 0.77, "unenhanced_sommerfeld_coefficient_mJ_per_K2_per_mol_of_atoms": 1.82, "density_g_per_cm3": 10.21, "volume_Å3_per_atom": 15.31, "magnetic_order": "antiferromagnetic", "kind_of_order_is_decided_in_this_method": true, "net_moment_μB_per_formula_unit": 0.0, "dimensions_of_bonding": 3, "is_polar": false, "nearest_neighbours_Å": {"Mn–Rh": 2.65, "Nb–Rh": 2.77}, "neighbours": {"Nb1": "8 Rh (4 at 2.77 and 4 at 2.79 Å) and 4 Nb at 2.86 Å [cuboctahedron]", "Nb2": "8 Rh at 2.79 Å and 4 Nb at 2.86 Å [cuboctahedron]", "Mn": "8 Rh at 2.65 Å and 4 Mn at 2.86 Å [cuboctahedron]", "Rh1": "8 Nb at 2.79 Å and 4 Rh at 2.86 Å [cuboctahedron]", "Rh2": "4 Mn at 2.65 Å, 4 Nb at 2.77 Å and 4 Rh at 2.86 Å [cuboctahedron]", "Rh3": "8 Nb at 2.79 Å and 4 Rh at 2.86 Å [cuboctahedron]"}, "shortest_distances_of_other_pairs_Å": {"Nb–Mn": 3.61}, "lowest_mixture_of_other_formulas": [{"formula": "Nb2Rh", "space_group": "P4_2/mnm", "share_of_atoms": 0.45, "formation_energy_eV_per_atom": -0.365, "structure_is_from": "Alexandria"}, {"formula": "NbRh3", "space_group": "P6_3/mmc", "share_of_atoms": 0.4, "formation_energy_eV_per_atom": -0.582, "structure_is_from": "the Materials Project"}, {"formula": "Mn2Rh", "space_group": "Cmcm", "share_of_atoms": 0.15, "formation_energy_eV_per_atom": -0.39, "structure_is_from": "Alexandria"}], "energy_above_that_mixture_meV_per_atom": 11}, "notes_on_the_results": {"notes": ["In its magnetic order, a distortion shifts atoms by up to 0.02 Å, which is averaged out in the structure that is given."]}, "run_times": {"relaxation_and_ground_state": ["The learned potential PET-OMat, first guess at the structure, which DFT may not use (10 atoms): 9 s on 4 vCPUs (Intel Xeon).", "r²SCAN single point, 6 runs (10 atoms, spin-polarised): from 12 s (64 k-points) to 25 s (484 k-points, light settings) on 4 vCPUs (AMD EPYC), summing to 1.7 min.", "r²SCAN single point, 13 runs (spin-polarised): from 13 s (20 atoms, 196 k-points, light settings) to 2.3 min (40 atoms, 196 k-points) on 16 vCPUs (AMD EPYC), summing to 11 min.", "r²SCAN relaxation, 6 runs (spin-polarised): from 13 s (10 atoms, 242 k-points, 5 steps) to 3.2 min (40 atoms, 75 k-points, 6 steps) on 16 vCPUs (AMD EPYC), summing to 7.2 min.", "r²SCAN single point with band energies (40 atoms, 196 k-points, bands at 129 k-points, spin-polarised): 3.8 min on 16 vCPUs (AMD EPYC).", "Together these used 6.0 vCPU-hours."]}}